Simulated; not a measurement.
{"formula": "Hf8C3N4", "space_group": "C2/m", "property": "optical response and colour of a metal", "method": {"name": "r²SCAN", "program": "dft", "known_error": "In our tests on 21 metals, its reflectance near 633 nm missed the measured one by 4 percentage points in the median, but by 19 to 28 in copper, TiN and AuAl₂, and in an earlier test by 38 in VN."}, "notes": ["The spectrum is that of independent particles, without local fields or spin–orbit coupling. The free electrons' damping isn't calculated, but taken as 0.1 eV. The transitions between bands are smeared by 0.1 eV, and their lifetimes, which would smooth peaks and dips, are left out.", "A reflectance is a flat surface's at normal incidence, and the colour is that of its mirror reflection in daylight. They and ε are means over polarisations. The film is free-standing and has that mean ε, and the sunlight is AM1.5G. The sphere is far smaller than the wavelength, and a value for a range is a mean over photon energy.", "The lowest plasmon is taken as the first energy at which ε₁ rises through zero with an ε₂ under 2, or under 5 if that zero is sharp. The strongest peak of energy loss can lie far higher. Over 8 eV ε₁ often grazes zero, so the plasmon can be many eV wide, and another zero could have counted. Its energy hasn't been tested against measurement."], "structure": {"cell": {"a": 9.125, "b": 9.148, "c": 6.46, "beta": 134.85}, "sites": [["Hf", "4g", 0, 0.2481, 0], ["Hf", "4h", 0, 0.2552, 0.5], ["Hf", "4i", 0.2541, 0, 0.4995], ["Hf", "4i", 0.2549, 0, 0.0116], ["C", "2a", 0, 0, 0], ["C", "4f", 0.25, 0.25, 0.5], ["N", "2b", 0, 0.5, 0], ["N", "2d", 0, 0.5, 0.5], ["N", "4e", 0.25, 0.25, 0]], "relaxed_in": "r²SCAN", "starting_structure": "a calculated one from the Alexandria database"}, "values": {"unscreened_plasma_energy_of_free_electrons_eV": 3.91, "least_unscreened_plasma_energy_over_polarisations_eV": 3.65, "polarisation_of_plasmon_and_onset": "in the direction in which the crystal conducts best", "lowest_plasmon_eV": 19.26, "interband_onset_eV": null, "reflectance_percent": {"450 nm": 40, "550 nm": 50, "633 nm": 55, "650 nm": 54}, "permittivity_at_633_nm": {"ε1": -3.7, "ε2": 15}, "interband_ε2": {"0.5 eV": 51, "0.75 eV": 45, "1 eV": 38, "1.25 eV": 26, "1.5 eV": 19, "2 eV": 14, "3 eV": 7.5, "5 eV": 6.3}, "plasmonic_quality_−ε1/ε2_at_633_nm": 0.24, "colour_CIELAB": {"L*": 76, "a*": -2, "b*": 12, "C*": 12}, "sunlight_absorbed_by_an_opaque_piece_percent": 43, "daylight_through_a_10_nm_film_percent": 34, "width_of_hyperbolic_range_eV": 0.0, "absorption_of_a_small_sphere_in_water_um2_per_um3": {"400 to 700 nm": 24, "700 to 1350 nm": 6.3}, "mean_interband_ε2_from_800_to_2500_nm": 35}, "ground_state": {"method": "r²SCAN", "program": "dft", "energy_above_hull_meV_per_atom": 25, "magnetic_order": "none"}, "notes_on_the_results": {"notes": ["The DFT code found the electrons' ground state again for the spectrum, with its own PAW datasets, at the structure that an earlier build had relaxed. The spectrum's ε₁ includes, at each photon energy, the part from the empty bands above those that are summed, and from the atoms' cores where their datasets allow that.", "The free electrons' plasma energy is 3.91 eV (4.2 at 18° from a, 3.9 along b and 3.6 at 26° from c). The plasmon is given for light polarised in the direction in which the crystal conducts best. That polarisation's ε₁ first rises through zero at 2.87 eV, but with an ε₂ of 6.9 that is too damped to count as a plasmon. The lowest zero that is sharp, or has little loss, is the plasmon at 19.26 eV.", "Up to 8 eV, the mean ε₂ of the transitions between bands has a local peak of 7.7 at 5.5 eV. For light polarised in the direction in which the crystal conducts best, the ε₂ of the transitions between bands is already over 1 at 0.3 eV, the lowest energy that is looked at, so no onset is given. A clear window, in which it stays under 1 just above the plasmon, is looked for only where the plasmon lies under 5 eV.", "At 633 nm, depending on the polarisation, the reflectance runs from 54 to 57%, a contrast of 3 points.", "The absorption of a small sphere of it in water has no strong, clear peak between 0.5 and 5 eV. The sphere's plasmon needs ε₁ near −3.5 and a small ε₂.", "From 2.74 eV to 2.87 eV, ε₁ is negative for one polarisation and positive for another, and that is the widest of several such stretches. But to count as hyperbolic it has to be larger in size than ε₂ in both, and no such range is 0.05 eV wide. Within that stretch it comes nearest at 2.81 eV, where ε is −0.36 + 7.2i at 11° from a and 0.47 + 8.5i at 34° from c.", "ε₁ only grazes zero at the plasmon of 19.26 eV, so a small change in ε₁ would remove that crossing. At energies just above the plasmon it stays under 0.01, and it turns negative again at 19.42 eV. Its widest positive stretch after that is from 21.14 eV to the spectrum's end, at 24.00 eV."]}, "run_times": {"this_property": ["r²SCAN single point with independent-particle optics (15 atoms, 300 k-points, 103 empty bands, k·p interpolation between 150 of the k-points): 1.9 min on 16 vCPUs (Intel Xeon)."]}}